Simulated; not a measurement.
{"material": "amorphous Si₇₉B₂₁ oxide", "nominal_atomic_percent": {"B": 7.25, "O": 65.46, "Si": 27.29}, "how_its_cells_were_made": "The learned potential PET-MAD-S 1.6 cooled 6 melts of about 100 atoms (starting temperature 4300 to 4500 K) at 120 K/ps, with its pressure corrected to DFT's, to 45% of their starting temperature, and then to 300 K in a few ps. VASP, in r²SCAN+rVV10 without spin, then relaxed each glass's atoms and volume at 0 K. Springs kept the hot anions from pairing. So fast a quench leaves more disorder than a real glass has, and the composition may really crystallise or unmix.", "cell": "Number 6 of 6. One cell's values scatter about the glass's.", "atoms_in_the_cell": {"B": 8, "O": 68, "Si": 28}, "structure": {"method": "A learned potential's quench, last relaxed in r²SCAN+rVV10 by our DFT code.", "cubic_cell_side_angstrom": 11.236, "positions_angstrom": {"B": [[10.97, 0.98, 3.49], [6.2, 8.65, 9.28], [0.6, 4.79, 2.57], [10.97, 9.94, 7.29], [4.1, 2.11, 4.18], [3.95, 9.59, 9.74], [9.63, 10.09, 11.15], [5.9, 0.52, 3.74]], "O": [[0.23, 9.74, 8.55], [0.94, 3.78, 1.72], [8.99, 11.05, 10.43], [6.88, 9.7, 9.73], [6.9, 7.63, 8.71], [0.48, 11.11, 3.18], [3.93, 3.99, 10.4], [9.92, 10.78, 7.13], [9.27, 2.8, 9.02], [8.05, 0.59, 5.55], [1.54, 5.81, 2.6], [3.32, 5.67, 5.63], [10.77, 10.46, 0.61], [9.41, 7.39, 2.22], [9.2, 8.22, 4.73], [2.06, 0.35, 7.69], [0.17, 2.27, 7.68], [10.7, 1.84, 2.48], [8.41, 3.56, 0.2], [1.78, 1.33, 1.23], [5.61, 5.74, 9.77], [7.06, 7.14, 5.7], [5.41, 1.67, 4.24], [4.82, 8.58, 9.41], [3.81, 5.97, 0.72], [10.4, 4.72, 7.31], [1.11, 0.65, 9.81], [4.39, 0.93, 1.25], [3.24, 7.75, 2.4], [0.12, 6.69, 8.68], [7.25, 8.77, 2.99], [3.77, 3.26, 4.82], [7.03, 0.37, 2.93], [2.62, 9.46, 9.42], [8.52, 5.13, 5.04], [0.39, 6.74, 6.0], [2.88, 5.33, 8.2], [4.07, 5.29, 3.17], [2.85, 10.3, 2.39], [6.53, 0.81, 10.71], [2.28, 2.9, 8.91], [8.26, 6.24, 0.22], [4.3, 10.74, 10.35], [0.33, 9.33, 6.24], [5.88, 10.02, 1.12], [3.13, 1.47, 3.48], [9.12, 8.8, 11.22], [10.64, 4.75, 3.32], [9.55, 9.9, 2.77], [9.32, 7.23, 7.13], [6.11, 4.68, 0.79], [2.52, 7.76, 6.95], [0.77, 8.77, 2.22], [5.27, 10.5, 3.79], [1.55, 5.15, 10.35], [9.13, 2.67, 6.47], [7.78, 9.43, 6.64], [5.85, 4.86, 5.06], [10.92, 6.9, 0.08], [10.84, 2.43, 11.17], [10.27, 4.78, 10.12], [7.64, 0.38, 8.19], [8.12, 4.88, 2.46], [2.0, 8.56, 4.5], [7.04, 5.24, 7.43], [10.49, 1.14, 4.74], [8.68, 2.83, 3.93], [4.89, 6.7, 7.39]], "Si": [[1.56, 10.57, 8.94], [3.37, 6.38, 7.07], [6.4, 10.08, 2.65], [6.11, 6.26, 8.34], [9.43, 7.32, 0.59], [3.0, 0.66, 2.08], [4.88, 5.12, 11.08], [9.69, 3.34, 10.49], [8.35, 8.02, 6.09], [7.72, 4.85, 0.91], [2.66, 4.35, 9.46], [10.66, 6.32, 7.25], [4.28, 4.78, 4.68], [0.47, 2.29, 1.29], [9.05, 1.81, 5.12], [9.06, 4.39, 3.67], [5.31, 0.05, 0.25], [3.11, 6.15, 2.19], [11.04, 10.05, 2.15], [8.33, 10.93, 6.89], [2.24, 8.89, 2.93], [1.4, 1.64, 8.51], [8.84, 8.53, 3.2], [7.12, 5.52, 5.8], [7.53, 11.16, 9.74], [0.15, 5.92, 10.11], [10.07, 3.17, 7.65], [1.32, 8.1, 5.89]]}}, "density": {"method": "The volume that VASP's r²SCAN+rVV10 gave after the learned potential's quench.", "known_error": "It was 4% from the measured density (root mean square) in 45 oxide glasses and dense films.", "g_per_cm3": 2.3}, "thermal_conductivity": {"method": "Calculated by the harmonic theory of Allen and Feldman, in r²SCAN+rVV10 without spin, by our plane-wave PAW DFT code. That relaxed the cell's atoms again at its volume, to 0.003 eV/Å, and found its force constants by perturbation theory, at 500 eV and Γ. They were interpolated to 4×4×4 wavevectors, with the long-ranged forces of the Born charges. A mode's diffusivity sums its couplings to the others by the heat flux, and we gave that sum's delta function a Gaussian's standard deviation of 1.6 meV, which is four spacings of the lower half of the modes. The modes have Bose–Einstein statistics, and the structure is frozen at every temperature. Anharmonicity, the long free paths of sound waves, any electrons' heat and a film's interfaces are left out.", "known_error": "It usually reads low, and it failed its check on films. For about 55 bulk oxide glasses at room temperature, it gave a median 0.8 of the measured value, and 0.65 to 1.1 for eight in ten. About a quarter of those were measured as diffusivities, which we multiplied by our own heat capacities. For 19 oxide and nitride films the median was 0.8 too, but that range was 0.5 to 1.6, and it predicted the changes between one laboratory's films no better than assuming none. In–Zn and In–Ga–Zn oxides read 0.45 to 0.75, and no oxide of Hf or Zr could be checked. Other temperatures are nearly unchecked, and the cold values can be much lower still, as Si₃N₄'s was at 100 K.", "at_300_k_w_per_m_k": 0.863, "along_x_y_and_z_at_300_k_w_per_m_k": [0.824, 0.86, 0.905], "by_temperature_w_per_m_k": {"100 K": 0.411, "150 K": 0.579, "200 K": 0.702, "250 K": 0.793, "300 K": 0.863, "400 K": 0.961, "500 K": 1.02, "600 K": 1.07}}, "dielectric_response": {"method": "Perturbation theory in r²SCAN+rVV10 by our DFT code, on a shifted 2×2×2 mesh, with the ions' part from the harmonic modes at Γ. One soft mode can dominate that part in a cell.", "known_error": "These weren't themselves checked against measurements. In 356 oxide cells both constants were a median 2% above those of a method in VASP, whose static constant erred by about 25% against measured oxides. That one was 1.6 to 1.8 times too high for five of nine films with much La or Zr, and only 0.4 to 0.6 of the four highest measured constants, those of Nb₂O₅, SrTa₂O₆, LaLuO₃ and a bismuth borate.", "electronic_dielectric_constant": 2.23, "static_dielectric_constant": 3.94, "mean_born_charges_e": {"B": 2.19, "O": -1.59, "Si": 3.24}}, "run_times": ["r²SCAN+rVV10 relaxation, perturbation theory with a field and Allen–Feldman sums in our DFT code (104 atoms): 418 s on 16 vCPUs (AMD EPYC)."]}